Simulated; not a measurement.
{"formula": "AsPS4", "space_group": "P-1", "property": "refractive index and optical absorption", "method": {"name": "r²SCAN+rVV10 by independent particles, moved to HSE06's gap, without excitons, local fields, phonons or spin–orbit coupling", "program": "dft", "known_error": "In our tests on 54 crystals with direct gaps over 1.2 eV, it missed the refractive index measured below the gap by 3% on average, while Abbe numbers were about a quarter too high, and absorption near the edge was often only half the measured."}, "notes": ["Local fields would lower the index and the absorption most for light polarised perpendicular to its chains.", "The onsets share the error of HSE06's gap. In our tests on 150 semiconductors to which it gave 1 to 4 eV, HSE06 missed the measured gap by 0.3 eV on average, and was up to about 1 eV too narrow in ionic ones.", "Coordinates of k are in the reciprocal axes of the conventional cell.", "The remaining notes are on the crystal's structure and ground state.", "The gap in r²SCAN+rVV10 is typically 20 to 30% too narrow, by our tests."], "structure": {"cell": {"a": 6.084, "b": 12.941, "c": 22.266, "alpha": 89.9, "beta": 89.97, "gamma": 88.67}, "sites": [["As", "2i", 0.13, 0.0205, 0.1805], ["As", "2i", 0.1463, 0.7188, 0.4206], ["As", "2i", 0.157, 0.5116, 0.1493], ["As", "2i", 0.3433, 0.5195, 0.6802], ["As", "2i", 0.3566, 0.219, 0.9207], ["As", "2i", 0.3663, 0.0113, 0.6494], ["P", "2i", 0.1144, 0.0599, 0.3227], ["P", "2i", 0.1329, 0.7043, 0.0578], ["P", "2i", 0.1424, 0.4865, 0.3691], ["P", "2i", 0.3556, 0.5585, 0.8226], ["P", "2i", 0.3725, 0.2044, 0.5583], ["P", "2i", 0.384, 0.9869, 0.869], ["S", "2i", 0.0435, 0.9165, 0.3], ["S", "2i", 0.0529, 0.7424, 0.1412], ["S", "2i", 0.059, 0.5919, 0.3081], ["S", "2i", 0.1352, 0.5929, 0.6038], ["S", "2i", 0.1432, 0.5781, 0.894], ["S", "2i", 0.1476, 0.2944, 0.9962], ["S", "2i", 0.1567, 0.3009, 0.5125], ["S", "2i", 0.1696, 0.8605, 0.6495], ["S", "2i", 0.1791, 0.8696, 0.8443], ["S", "2i", 0.2075, 0.6348, 0.7504], ["S", "2i", 0.2541, 0.1366, 0.2504], ["S", "2i", 0.2339, 0.0564, 0.943], ["S", "2i", 0.2347, 0.0589, 0.5562], ["S", "2i", 0.2853, 0.5564, 0.443], ["S", "2i", 0.2847, 0.5587, 0.0561], ["S", "2i", 0.3248, 0.0791, 0.394], ["S", "2i", 0.331, 0.0922, 0.1035], ["S", "2i", 0.3401, 0.7997, 0.0114], ["S", "2i", 0.3485, 0.7939, 0.4962], ["S", "2i", 0.3595, 0.3696, 0.3444], ["S", "2i", 0.3697, 0.361, 0.1496], ["S", "2i", 0.4411, 0.4152, 0.7999], ["S", "2i", 0.4489, 0.2416, 0.6419], ["S", "2i", 0.4568, 0.0918, 0.8077]], "relaxed_in": "r²SCAN+rVV10", "starting_structure": "a guess, made by putting other elements into another crystal's structure, and relaxing or resizing it with learned potentials"}, "values": {"refractive_index_at_long_wavelengths": 2.47, "electronic_permittivity": 6.12, "refractive_index_at_589_nm": 2.64, "refractive_index_at_589_nm_by_polarisation": {"along b": 2.55, "along c": 2.56, "along a": 2.79}, "birefringence_at_long_wavelengths": 0.192, "birefringence_at_589_nm": 0.248, "abbe_number": 12, "onset_of_direct_absorption_at_1_per_μm_eV": 3.19, "onset_above_band_gap_eV": 0.08, "onset_of_direct_absorption_at_10_per_μm_eV": 3.46, "direct_absorption_at_589_nm_per_μm": 0, "efficiency_of_an_ideal_solar_cell_0.5_μm_thick_by_direct_absorption_percent": 2.8}, "ground_state": {"method": "r²SCAN+rVV10", "program": "dft", "energy_above_hull_meV_per_atom": 0, "magnetic_order": "none"}, "notes_on_the_results": {"notes": ["Every transition is moved up by 0.65 eV, which makes the least direct gap 3.12 eV, as in HSE06. That is also its band gap, to within 0.02 eV.", "The transition across r²SCAN+rVV10's least direct gap, at the zone-boundary point k = (0.5, 0, 0), is forbidden or nearly so: its Kane energy 2|p|²/m is under 0.01 eV. The first transition at that point whose mean Kane energy is 1 eV or more lies 0.37 eV higher.", "Some polarisation reaches 1 per μm at 3.17 eV, and at 3.33 eV all of them do, a spread of 0.15 eV. The first polarisation lies at 39° from c and the last at 4° from a, 87° apart.", "Up to 10 eV, the mean ε₂, smoothed by 0.1 eV, has peaks of 9.0 at 4.8 eV and 6.2 at 8.1 eV.", "Sunlight (AM1.5G) offers 1.3 mA/cm² above the band gap of 3.11 eV, of which a film 500 nm thick on a mirror, with no reflection at its front, absorbs 1.1. With only the radiative loss of a perfect absorber with that gap, a film's efficiency would be 2.8%."]}, "run_times": {"this_property": ["HSE06 single point with band energies (72 atoms, 4 k-points, bands at 3 k-points): 2.9 min on 32 vCPUs (Intel Xeon).", "r²SCAN+rVV10 single point with independent-particle optics (72 atoms, 12 k-points, 6-point k-mesh for the optics, 582 bands, k·p interpolation between the k-points): 88 s on 16 vCPUs (AMD EPYC).", "r²SCAN+rVV10 single point with independent-particle optics (72 atoms, 12 k-points, 1 k-point for the optics, 122 empty bands): 97 s on 16 vCPUs (AMD EPYC).", "Together these used 2.3 vCPU-hours."]}}